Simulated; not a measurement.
{"fragment": "CHC(C)O", "formula": "C3HO", "face": "Mo(321)", "about": "Part of a network of reactions for the thermal atomic layer deposition of Mo on itself. The slab was cut from the crystal at rev-vdW-DF2's lattice (a = 3.149 Å), and is 8.2 Å thick, with its lowest 45% of atoms held. It has narrow (110) terraces, between close-packed steps. In rev-vdW-DF2's tests of this slab with Cl, CO and an adatom, a finer k-mesh than the energies' moved an energy of adsorption by up to 0.02 eV (0.9%), a wider cell (where the site was the same) by 0.010 eV (0.5%), and more held layers by 0.007 eV (0.4%), where the percentages are of those energies' mean size.", "method": "Plane-wave PAW DFT. rev-vdW-DF2 made the structures and vibrations, from starts that learned potentials proposed, and r²SCAN+rVV10, optB88-vdW and RPBE are single points on those structures. optB88-vdW is close kin to rev-vdW-DF2, so their agreement shows little, and RPBE has no dispersion, so it binds large fragments too weakly. A star marks what is adsorbed. Each fragment is alone in its cell on a clean face, where a film that grows is crowded and rough. Energies are electronic, with no zero-point energy unless they say so. The slab is Mo66, with its lowest 30 atoms held, in a cell of 1.11 nm² by 22.5 Å, with a dipole correction. Its k-mesh is 2×2 shifted for structures and 3×3 for energies, which are extrapolated from a Gaussian smearing of 0.2 eV. Each energy had a search for lower electronic states. rev-vdW-DF2's also tested for a magnet, and the other methods have spin only where it found one. Free molecules and solids were relaxed in rev-vdW-DF2 too, in cells and meshes of their own, and each method has one cutoff for them and the slab. Atoms count as bonded within 1.22 times the sum of their covalent radii plus 0.1 Å, and hollows of different stacking aren't told apart. Wavenumbers are with the slab held still, so by the reduced mass the stretch of a bond to one of its atoms is too low, by up to about half where that atom is much the lighter.", "search": "The learned potential PET-MAD relaxed 112 starts, which were made by docking it at random sites. It then tried 64 changes to the lowest. Another learned potential relaxed 144 more starts. DFT relaxed 2 of the proposed structures.", "known_errors": ["Against 9 binding energies of H, O and small molecules on Ru, Rh and Ir, derived from measurements, the mean absolute error was 0.33 eV (29% of the mean size) in rev-vdW-DF2, 0.49 (43%) in r²SCAN+rVV10, 0.33 (29%) in optB88-vdW and 0.29 (25%) in RPBE. In rev-vdW-DF2, all of them were too strong. RPBE's error is mostly that of NH₃ and two alkanes, which it binds too weakly or not at all. In rev-vdW-DF2, 7 differences between them of over 0.2 eV (0.61 on average) were 25% off, and 100% had the right sign. So rev-vdW-DF2 missed our pass mark (0.2 eV and 25%, with differences under 50% off and 85% right in sign). Trends between faces are barely tested. No measured case had a halogen, a precursor or a large ligand, or was on Mo or a compound.", "A random 75 early fragments were searched again, about three times as hard and from another seed. In rev-vdW-DF2 that found a state over 0.1 eV lower (3% of a mean formation energy) in 6 of them, by at most 0.8 eV. The larger ones among them had had about 50 to 65 starts on PET-MAD, where later ones have 112."], "first_starts_that_became_something_else_on_PET-MAD": {"CHCC* + O*": 8, "cyclo[C(O)CCH]*": 2, "CHCCO*": 1, "CCHCO*": 1}, "formation_energy_eV": {"reaction": "3 CH4(g) + H2O(g) → CHC(C)O* + 6.5 H2(g)", "rev-vdW-DF2": 1.97, "r²SCAN+rVV10": 2.29, "optB88-vdW": 2.06, "RPBE": 3.47, "range": "1.50 eV, 61% of their mean size (0.32 eV without RPBE)", "signs": "agree"}, "in_rev-vdW-DF2": {"bonded": "C to 4 Mo; C to 3 Mo; C to 2 Mo; O to 2 Mo", "bonds_to_the_slab_Å": {"C1–Mo(s)": [2.12, 2.14, 2.23, 2.33], "C2–Mo(s)": [2.33, 2.58, 2.61], "C3–Mo(s)": [2.15, 2.37], "O5–Mo(s)": [2.14, 2.18]}, "own_bonds_Å": {"C1–C2": 1.44, "C2–C3": 1.42, "C3–H4": 1.1, "C2–O5": 1.41}, "bader_charge_e": -2.08, "bader_charges_e": {"C1": -0.89, "C2": 0.33, "C3": -0.48, "H4": 0.03, "O5": -1.06}, "work_function_eV": {"clean": 4.45, "with_it": 4.58}, "d_band_centre_of_the_bonded_atoms_when_clean_eV": -0.2, "largest_move_of_a_slab_atom_Å": 0.16, "wavenumbers_cm-1": "232 264 323 364 378 427 565 595 622 745 850 1026 1154 1276 2929", "poses_and_their_eV_above_it_on_the_structures_mesh": [["C to 4 Mo; C to 3 Mo; C to 2 Mo; O to 2 Mo", 0.0], ["C to 3 Mo (×2); C to 2 Mo; O to 2 Mo", 0.28]], "structure_Å": "C1 0.00 0.00 0.14; C2 -1.10 0.52 0.90; C3 -1.49 1.88 0.71; H4 -2.35 2.20 1.32; O5 -1.96 -0.41 1.52; Mo(s) 0.66 -1.22 -1.47; Mo(s) -1.40 0.79 -1.40; Mo(s) 1.51 1.27 -0.68; Mo(s) -1.33 -1.91 0.05; Mo(s) -3.53 -0.02 0.11; Mo(s) -0.49 3.24 -0.62"}, "run_times": ["a search for a fragment's poses with the learned potential PET-MAD (71 atoms): 331 s on 16 vCPUs (Intel Xeon).", "relaxations with a learned potential, and not DFT (71 atoms): 18 s on one shared H100.", "rev-vdW-DF2 relaxation of a slab, 3 runs (66 to 71 atoms): 29 to 209 s each on 16 vCPUs (AMD EPYC, Intel Xeon).", "rev-vdW-DF2 single point on a slab, with a search for lower electronic states, 3 runs (66 to 71 atoms): 15 to 289 s each on 16 vCPUs (AMD EPYC).", "r²SCAN+rVV10 single point on a slab, with a search for lower electronic states, 2 runs (66 to 71 atoms): 109 to 159 s each on 16 vCPUs (AMD EPYC).", "optB88-vdW single point on a slab, with a search for lower electronic states, 2 runs (66 to 71 atoms): 31 to 116 s each on 16 vCPUs (AMD EPYC, Intel Xeon).", "RPBE single point on a slab, with a search for lower electronic states, 2 runs (66 to 71 atoms): 29 to 96 s each on 16 vCPUs (AMD EPYC, Intel Xeon).", "rev-vdW-DF2 force constants of an adsorbate by finite differences in the DFT code (71 atoms): 828 s on 16 vCPUs (Intel Xeon)."]}